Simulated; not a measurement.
{"formula": "Y3Al5O12", "space_group": "Ia-3d", "property": "a dopant's or impurity's charge states, levels and formation energy", "of": {"defect": "Br on O's site"}, "series": ["Guests on O's site in Y3Al5O12 (Ia-3d)", "Br on O's site in different crystals"], "results": {"r²SCAN": {"method": {"name": "r²SCAN supercell at one k-point, searched from several starting structures in PBEsol, corrected for its size, and set against HSE06's band edges, with the energies of the states that are stable or nearly so from a larger supercell of 160 atoms", "program": "VASP 6.6.1 for the supercells and the alignment of the band edges, and our DFT code for the host's permittivities, gap in HSE06 and competing phases, with our own scripts for the search, the relaxations and the size correction", "known_error": "As it's run here, 16 levels of single donors were 0.12 eV from measured ones on average, or 39% of their mean depth. It gave no value for 4 more, which may be the harder ones. The tests of the method as it's run here weren't blind: the calculation, and our rules for which values count, were refined after results on those cases had been seen, though nothing was fitted to them. With earlier builds and no larger supercell, a blind test missed our pass mark on 20 donors, whose depths were 0.15 eV from measured ones on average (75% of the mean depth). Formation energies were checked only for 8 interstitial 3d metals in Si, and were 0.43 eV (16%) from measured ones on average, and mostly too low.", "formation_energies": "They are VASP's, all lowered by 0.13 eV, which is our DFT code's difference from it on single points at a charge of +1, each with its own elements. That is because VASP's PAW files here are lighter. At a charge of +5 the shifted energy still lies about 0.13 eV above our DFT code's."}, "values": {"host_band_gap_in_HSE06_eV": 6.25, "stable_charges": [5, 4, 2, 1, 0], "further_charges_may_be_stable": true, "transition_levels": [{"charges": "+5/+4", "above_valence_band_eV": 0.08, "below_conduction_band_eV": 6.17}, {"charges": "+4/+2", "above_valence_band_eV": 0.45, "below_conduction_band_eV": 5.8}, {"charges": "+2/+1", "above_valence_band_eV": 1.11, "below_conduction_band_eV": 5.15}, {"charges": "+1/0", "above_valence_band_eV": null, "below_conduction_band_eV": null}], "formation_energy_with_fermi_level_at_valence_band_top_eV": {"+5": -2.47, "+4": -2.39, "+3": -1.87, "+2": -1.48, "+1": -0.38, "0": null, "-1": 11.57}, "formation_energy_with_fermi_level_in_mid_gap_eV": 2.75, "growth_for_these_energies": {"favours_the_defect": "most", "chemical_potentials_from_elements_at_0_K_eV": {"Br": -2.37, "O": -5.5}, "in_equilibrium_with": ["solid YAl₃ from the Materials Project", "solid YOBr from the Materials Project", "solid Al₂O₃ from the Materials Project"]}, "unpaired_electrons": {"+5": 0, "+4": 1, "+2": 1, "+1": 0, "0": 1}, "capture_of_a_carrier": {"charge_before": 2, "captures": "electron", "zero_phonon_line_eV": 5.15, "relaxation_energy_eV": 1.17, "mean_phonon_energy_meV": 60, "huang_rhys_factor": null, "classical_barrier_to_nonradiative_capture_eV": 3.38, "emission_peak_if_radiative_eV": 3.98, "emission_width_at_300_K_eV": 0.69}}, "bader_charges": {"method": "Bader's partition of r²SCAN's density in our DFT code, on VASP's structures and spins, in units of e. They are usually much smaller than formal charges.", "by_the_cell's_charge": {"+5": {"guest": 1.05, "atom_that_it_replaces": -1.64, "nearest_neighbours": [{"element": "O", "count": 3, "mean_charge": -1.23, "in_the_perfect_crystal": -1.64}]}, "+4": {"guest": 0.44, "atom_that_it_replaces": -1.64, "nearest_neighbours": [{"element": "O", "count": 1, "mean_charge": -1.09, "in_the_perfect_crystal": -1.64}]}, "+2": {"guest": -0.71, "atom_that_it_replaces": -1.64, "nearest_neighbours": [{"element": "Y", "count": 2, "mean_charge": 2.24, "in_the_perfect_crystal": 2.25}, {"element": "Al", "count": 2, "mean_charge": 2.58, "in_the_perfect_crystal": 2.59}, {"element": "O", "count": 7, "mean_charge": -1.57, "in_the_perfect_crystal": -1.64}]}, "+1": {"guest": -0.79, "atom_that_it_replaces": -1.64, "nearest_neighbours": [{"element": "Y", "count": 2, "mean_charge": 2.22, "in_the_perfect_crystal": 2.25}, {"element": "Al", "count": 2, "mean_charge": 2.57, "in_the_perfect_crystal": 2.59}, {"element": "O", "count": 2, "mean_charge": -1.63, "in_the_perfect_crystal": -1.64}]}}}, "second_code": {"method": "Our DFT code repeated the stable states in r²SCAN as single points on VASP's structures and spins, with its own PAW files and its own energies of the elements. It then searched each for a lower electronic state, with the spin free and the atoms held. The structures, the band edges, any change in a larger supercell and any hydrogen-like estimate are taken from the first calculation, so those aren't checked. For a localised carrier only the closed shell at its structure was repeated, since its energy is taken from that.", "levels_above_valence_band": {"(+5/+4)": {"VASP_eV": 0.08, "dft_eV": 0.14, "difference_as_percent_of_the_gap": 0.9}, "(+4/+2)": {"VASP_eV": 0.45, "dft_eV": 0.48, "difference_as_percent_of_the_gap": 0.4}, "(+2/+1)": {"VASP_eV": 1.11, "dft_eV": 1.13, "difference_as_percent_of_the_gap": 0.4}}, "formation_energy_from_the_elements_in_mid_gap": {"VASP_eV": 6.01, "dft_eV": 5.88, "difference_as_percent": -2.2}, "search_by_charge": {"+5": "It found no state more than 0.05 eV lower.", "+4": "It found no state more than 0.05 eV lower.", "+2": "It found no state more than 0.05 eV lower.", "+1": "It found no state more than 0.05 eV lower."}}, "g0w0": {"method": "Our DFT code ran G₀W₀ from r²SCAN, without spin–orbit coupling, on the host's own cell, with a k-mesh of 2×2×2, and on the defect's closed shells, with the supercell's 80 sites and one k-point. A closed shell's quasiparticle gives the level with the atoms held, and our own code corrects that for the cell's size, taking its charge as a point. VASP's energy of the relaxation that follows is added where an electron leaves, and subtracted where one arrives. A level that takes several electrons at once is the mean of its steps. These levels weren't converged in the cell's size or checked against measurements, and a d or f level can depend strongly on the functional from which G₀W₀ starts.", "host's_gap_eV": 7.38, "levels": {"(+5/+4)": {"r²SCAN's_level_as_percent_of_HSE06's_gap": 1, "G₀W₀'s_level_above_its_valence_band_eV": 0.52, "as_percent_of_its_gap": 7, "steps": [{"from_charge": 5, "to_charge": 4, "G₀W₀'s_level_with_the_atoms_held_eV": 3.16, "change_in_a_larger_supercell_eV": -0.08}]}, "(+4/+2)": {"r²SCAN's_level_as_percent_of_HSE06's_gap": 7, "G₀W₀'s_level_above_its_valence_band_eV": 0.52, "as_percent_of_its_gap": 7, "steps": [{"from_charge": 3, "to_charge": 4, "G₀W₀'s_level_with_the_atoms_held_eV": -0.63, "change_in_a_larger_supercell_eV": 0.07}, {"from_charge": 3, "to_charge": 2, "G₀W₀'s_level_with_the_atoms_held_eV": 3.3, "change_in_a_larger_supercell_eV": 0.04}]}, "(+2/+1)": {"r²SCAN's_level_as_percent_of_HSE06's_gap": 18, "G₀W₀'s_level_above_its_valence_band_eV": 0.79, "as_percent_of_its_gap": 11, "steps": [{"from_charge": 1, "to_charge": 2, "G₀W₀'s_level_with_the_atoms_held_eV": -0.21, "r²SCAN's_relaxation_energy_eV": 1.01, "change_in_a_larger_supercell_eV": -0.01}]}}}}, "HSE06": {"method": {"name": "HSE06 supercell at one k-point, with the atoms relaxed from where r²SCAN left them after a search in PBEsol, and corrected for its size, with r²SCAN's changes of energy in a larger supercell of 160 atoms", "program": "Our DFT code, after the semilocal runs in VASP 6.6.1, with our own scripts for the search, the relaxations and the size correction", "known_error": "As it's run here, 19 levels of single donors were 0.10 eV from measured ones on average, or 32% of their mean depth. It gave no value for 1 more, which may be the harder ones. The tests of the method as it's run here weren't blind: the calculation, and our rules for which values count, were refined after results on those cases had been seen, though nothing was fitted to them. With an earlier build of VASP, no larger supercell and the atoms held, a blind test missed our pass mark on 20 donors, whose depths were 0.13 eV from measured ones on average (59% of the mean depth)."}, "values": {"host_band_gap_eV": 6.28, "stable_charges": [5, 3, 2, 1, 0, -1], "further_charges_may_be_stable": true, "transition_levels": [{"charges": "+5/+3", "above_valence_band_eV": 0.36, "below_conduction_band_eV": 5.93}, {"charges": "+3/+2", "above_valence_band_eV": 0.52, "below_conduction_band_eV": 5.76}, {"charges": "+2/+1", "above_valence_band_eV": 1.03, "below_conduction_band_eV": 5.26}, {"charges": "+1/0", "above_valence_band_eV": 5.92, "below_conduction_band_eV": 0.37}, {"charges": "0/-1", "above_valence_band_eV": 5.96, "below_conduction_band_eV": 0.33}], "capture_of_a_carrier": {"charge_before": 2, "captures": "electron", "zero_phonon_line_eV": 5.26, "relaxation_energy_eV": 1.43, "mean_phonon_energy_meV": 64, "huang_rhys_factor": null, "emission_peak_if_radiative_eV": 3.82, "emission_width_at_300_K_eV": 0.78}}}, "DD-RSH-CAM": {"method": {"name": "DD-RSH-CAM supercell at one k-point, with the atoms relaxed from where r²SCAN left them after a search in PBEsol, and corrected for its size, with r²SCAN's changes of energy in a larger supercell of 160 atoms", "program": "Our DFT code, after the semilocal runs in VASP 6.6.1, with our own scripts for the search, the relaxations and the size correction", "known_error": "As it's run here, 20 levels of single donors were 0.15 eV from measured ones on average, or 50% of their mean depth, and mostly too deep. The tests of the method as it's run here weren't blind: the calculation, and our rules for which values count, were refined after results on those cases had been seen, though nothing was fitted to them. With an earlier build of VASP, no larger supercell and the atoms held, a blind test missed our pass mark on 17 donors, whose depths were 0.19 eV from measured ones on average (79% of the mean depth)."}, "values": {"host_band_gap_eV": 8.08, "stable_charges": [5, 2, 1, 0, -1], "further_charges_may_be_stable": true, "transition_levels": [{"charges": "+5/+2", "above_valence_band_eV": 1.55, "below_conduction_band_eV": 6.53}, {"charges": "+2/+1", "above_valence_band_eV": 2.35, "below_conduction_band_eV": 5.73}, {"charges": "+1/0", "above_valence_band_eV": 7.18, "below_conduction_band_eV": 0.9}, {"charges": "0/-1", "above_valence_band_eV": 7.32, "below_conduction_band_eV": 0.76}], "capture_of_a_carrier": {"charge_before": 2, "captures": "electron", "zero_phonon_line_eV": 5.73, "relaxation_energy_eV": 1.47, "mean_phonon_energy_meV": 67, "huang_rhys_factor": null, "classical_barrier_to_nonradiative_capture_eV": 3.09, "emission_peak_if_radiative_eV": 4.26, "emission_width_at_300_K_eV": 0.8}}}}, "formation_energy_from_the_elements_in_mid_gap": {"about": "The guest comes from its element at 0 K, and any atom that it replaces returns to its own, so no compound limits their chemical potentials. The Fermi level is in the middle of HSE06's gap, and each method has its own lowest charge there. The elements have r²SCAN's structures and magnetic orders in each method, but for weak moments and moves worth under 0.05 eV, and any change that r²SCAN found in a larger supercell is added in each. Unless it's noted otherwise, the r²SCAN and rev-vdW-DF2 values are VASP's, shifted by our DFT code's difference from it on single points in r²SCAN. The HSE06 value comes from the same code and supercells as its levels, with no dispersion forces. The rev-vdW-DF2 value comes from single points in VASP on r²SCAN's structures and spins, at each charge within 0.5 eV of the lowest in r²SCAN. HSE06's and rev-vdW-DF2's formation energies haven't been checked against measurements.", "r²SCAN": {"program": "VASP, shifted towards our DFT code", "charge": 1, "energy_eV": 5.88}, "HSE06": {"program": "our DFT code", "charge": 1, "energy_eV": 5.62, "by_charge_with_fermi_level_at_valence_band_top_eV": {"+5": 0.22, "+3": 0.93, "+2": 1.46, "+1": 2.48, "0": 8.4, "−1": 14.36}}, "rev-vdW-DF2": {"program": "VASP, shifted towards our DFT code", "charge": 1, "energy_eV": 5.88}, "agreement": {"on_the_sign": "they agree", "spread_eV": 0.26, "spread_as_percent_of_the_mean_size": 4}}, "explaining_quantities": {"about": "These are for the first supercell, and the charges that came out stable, except those whose energy is only an estimate. Each functional relaxes from the last one's structure, and stops once it's predicted to gain under 8 meV more (16 in r²SCAN, after its first step), so distances may be a few hundredths of an Å off its own minimum, or still the last one's. One k-point can split bonds that should be equal, by as much as 6% for a soft centre in a narrow gap, and so a splitting of that size doesn't show a real distortion. A guest's move off its site may be false too. Orbitals are Kohn–Sham ones at the supercell's one k-point, which misses the band edges, and count from that functional's own valence-band top with no correction for the cell's charge, so they aren't transition levels. The nearest atoms needn't all be bonded.", "host_band_edges_on_r²SCAN's_structure_with_the_mean_potentials_aligned": {"r²SCAN": {"valence_band_top_eV": 0.0, "conduction_band_bottom_eV": 5.12}, "HSE06": {"valence_band_top_eV": -0.83, "conduction_band_bottom_eV": 5.42}}, "host_static_permittivity_in_r²SCAN_principal_values": [11.2, 11.2, 11.2], "r²SCAN": {"moments_and_shares": "within VASP's atomic spheres", "nearest_atoms_of_the_replaced_atom_Å": {"Al": [1.92]}, "by_charge": {"+5": {"nearest_atoms_Å": {"O": [1.97, 2.0]}, "guest_off_its_site_Å": 1.07, "largest_move_of_a_host_atom_Å": 1.48, "the_cell's_moment_μB": 0, "highest_filled_orbital": {"eV": 0.07, "percent_on_the_guest": 2}, "lowest_empty_orbital": {"eV": 2.47, "percent_on_the_guest": 40}}, "+4": {"nearest_atoms_Å": {"O": [2.32]}, "guest_off_its_site_Å": 0.88, "largest_move_of_a_host_atom_Å": 1.41, "the_cell's_moment_μB": 1, "moment_on_the_guest_μB": 0.3, "highest_filled_orbital": {"eV": 0.02, "percent_on_the_guest": 5}, "lowest_empty_orbital": {"eV": 0.84, "percent_on_the_guest": 33}}, "+2": {"nearest_atoms_Å": {"Al": [2.47, 2.53], "O": [2.72, 2.78, 2.81, 2.84, 2.89, 2.98, 3.01, 3.02], "Y": [2.74, 2.77]}, "guest_off_its_site_Å": 0.57, "largest_move_of_a_host_atom_Å": 1.16, "the_cell's_moment_μB": 1, "moment_on_the_guest_μB": 0.07, "highest_filled_orbital": {"eV": 0.28, "percent_on_the_guest": 23}, "lowest_empty_orbital": {"eV": 1.08, "percent_on_the_guest": 8}}, "+1": {"nearest_atoms_Å": {"Al": [2.32, 2.37], "Y": [2.68, 2.69], "O": [2.75, 2.81, 2.84, 2.86, 2.88]}, "guest_off_its_site_Å": 0.33, "largest_move_of_a_host_atom_Å": 0.75, "the_cell's_moment_μB": 0, "highest_filled_orbital": {"eV": 0.08, "percent_on_the_guest": 18}, "lowest_empty_orbital": {"eV": 5.25, "percent_on_the_guest": 1}}, "0": {"is_settled": false, "nearest_atoms_Å": {"Al": [2.29, 2.39], "Y": [2.69, 2.7], "O": [2.77, 2.82, 2.84, 2.86]}, "guest_off_its_site_Å": 0.3, "largest_move_of_a_host_atom_Å": 0.74, "percent_of_the_trapped_carrier_on_the_guest": 1}}}, "HSE06": {"moments_and_shares": "Hirshfeld's and Voronoi's, in our DFT code", "nearest_atoms_of_the_replaced_atom_Å": {"Al": [1.93]}, "by_charge": {"+5": {"nearest_atoms_Å": {"O": [1.93, 1.98]}, "guest_off_its_site_Å": 1.09, "largest_move_of_a_host_atom_Å": 1.48, "the_cell's_moment_μB": 0, "highest_filled_orbital": {"eV": 0.05, "percent_on_the_guest": 3}, "lowest_empty_orbital": {"eV": 4.08, "percent_on_the_guest": 38}}, "+3": {"nearest_atoms_Å": {"Al": [2.57]}, "guest_off_its_site_Å": 0.81, "largest_move_of_a_host_atom_Å": 1.34, "the_cell's_moment_μB": 0, "highest_filled_orbital": {"eV": 0.25, "percent_on_the_guest": 24}, "lowest_empty_orbital": {"eV": 3.56, "percent_on_the_guest": 41}}, "+2": {"nearest_atoms_Å": {"Al": [2.48, 2.53], "O": [2.72, 2.81, 2.83, 2.84, 2.89, 2.98, 3.02, 3.02], "Y": [2.74, 2.76]}, "guest_off_its_site_Å": 0.58, "largest_move_of_a_host_atom_Å": 1.17, "the_cell's_moment_μB": 1, "moment_on_the_guest_μB": 0.05, "highest_filled_orbital": {"eV": 0.4, "percent_on_the_guest": 29}, "lowest_empty_orbital": {"eV": 2.62, "percent_on_the_guest": 5}}, "+1": {"nearest_atoms_Å": {"Al": [2.31, 2.39], "Y": [2.7, 2.71], "O": [2.73, 2.82, 2.83, 2.84, 2.88]}, "guest_off_its_site_Å": 0.35, "largest_move_of_a_host_atom_Å": 0.76, "the_cell's_moment_μB": 0, "highest_filled_orbital": {"eV": 0.2, "percent_on_the_guest": 26}, "lowest_empty_orbital": {"eV": 6.42, "percent_on_the_guest": 2}}, "0": {"nearest_atoms_Å": {"Al": [2.3, 2.38], "Y": [2.7, 2.7], "O": [2.78, 2.81, 2.84, 2.87]}, "guest_off_its_site_Å": 0.29, "largest_move_of_a_host_atom_Å": 0.74, "the_cell's_moment_μB": 1, "moment_on_the_guest_μB": 0.01, "highest_filled_orbital": {"eV": 5.4, "percent_on_the_guest": 1}, "lowest_empty_orbital": {"eV": 6.55, "percent_on_the_guest": 1}}, "-1": {"nearest_atoms_Å": {"Al": [2.45], "Y": [2.7, 2.74], "O": [2.73, 2.76, 2.83, 2.84, 2.86, 2.87, 2.96, 2.98]}, "guest_off_its_site_Å": 0.38, "largest_move_of_a_host_atom_Å": 0.92, "the_cell's_moment_μB": 0, "highest_filled_orbital": {"eV": 4.63, "percent_on_the_guest": 0}, "lowest_empty_orbital": {"eV": 6.53, "percent_on_the_guest": 2}}}}, "DD-RSH-CAM": {"moments_and_shares": "Hirshfeld's and Voronoi's, in our DFT code", "nearest_atoms_of_the_replaced_atom_Å": {"Al": [1.76, 1.92]}, "by_charge": {"+5": {"nearest_atoms_Å": {"O": [1.88, 1.95]}, "guest_off_its_site_Å": 1.14, "largest_move_of_a_host_atom_Å": 1.47, "the_cell's_moment_μB": 0, "highest_filled_orbital": {"eV": 0.13, "percent_on_the_guest": 10}, "lowest_empty_orbital": {"eV": 6.42, "percent_on_the_guest": 37}}, "+2": {"nearest_atoms_Å": {"Al": [2.5], "Y": [2.73, 2.77], "O": [2.75, 2.82, 2.82, 2.84, 2.89, 2.99, 3.02, 3.03]}, "guest_off_its_site_Å": 0.58, "largest_move_of_a_host_atom_Å": 1.2, "the_cell's_moment_μB": 1, "moment_on_the_guest_μB": 0.04, "highest_filled_orbital": {"eV": 0.54, "percent_on_the_guest": 36}, "lowest_empty_orbital": {"eV": 5.04, "percent_on_the_guest": 5}}, "+1": {"nearest_atoms_Å": {"Al": [2.31, 2.39], "Y": [2.71, 2.72], "O": [2.76, 2.8, 2.83, 2.87]}, "guest_off_its_site_Å": 0.33, "largest_move_of_a_host_atom_Å": 0.74, "the_cell's_moment_μB": 0, "highest_filled_orbital": {"eV": 0.32, "percent_on_the_guest": 31}, "lowest_empty_orbital": {"eV": 8.24, "percent_on_the_guest": 2}}, "0": {"nearest_atoms_Å": {"Al": [2.29, 2.39], "Y": [2.7, 2.72], "O": [2.8, 2.81, 2.84]}, "guest_off_its_site_Å": 0.27, "largest_move_of_a_host_atom_Å": 0.71, "the_cell's_moment_μB": 1, "moment_on_the_guest_μB": 0.01, "highest_filled_orbital": {"eV": 6.05, "percent_on_the_guest": 1}, "lowest_empty_orbital": {"eV": 8.38, "percent_on_the_guest": 1}}, "-1": {"nearest_atoms_Å": {"Al": [2.44], "Y": [2.67, 2.75], "O": [2.75, 2.8, 2.85, 2.85, 2.86, 2.89, 2.96, 2.98]}, "guest_off_its_site_Å": 0.37, "largest_move_of_a_host_atom_Å": 0.9, "the_cell's_moment_μB": 0, "highest_filled_orbital": {"eV": 5.29, "percent_on_the_guest": 0}, "lowest_empty_orbital": {"eV": 8.3, "percent_on_the_guest": 3}}}}}, "structure": {"host": {"relaxed_in": "r²SCAN", "relaxed_by": "our DFT code", "cell": {"a": 12.01}, "sites": [["Y", "24c", 0.125, 0, 0.25], ["Al", "16a", 0, 0, 0], ["Al", "24d", 0.375, 0, 0.25], ["O", "96h", 0.0307, 0.0504, 0.649]], "starting_structure": "a measured one from the Crystallography Open Database"}, "defect_in_r²SCAN": {"supercell_vectors_Å": [[6.005, 6.005, -6.005], [6.005, 6.005, 6.005], [6.005, -6.005, -6.005]], "the_16_nearest_atoms_from_the_guest_by_charge_Å": {"+5": [["O", 1.24, 0.28, 1.22], ["O", -0.69, -1.26, 1.35], ["O", 0.96, 1.46, -0.99], ["Al", 0.95, -1.81, 1.74], ["O", 1.58, -2.28, 0.2], ["Y", -1.49, 2.35, -0.69], ["O", -0.09, 2.69, 1.12], ["Al", 1.71, 0.47, -2.33], ["O", 0.45, -0.65, -2.85], ["Al", 1.75, 2.22, 0.86], ["Al", -1.37, -1.04, -2.45], ["O", -1.76, 0.8, -2.4], ["O", -2.51, 1.41, 1.15], ["Y", -2.89, -0.98, 0.8], ["O", -0.72, -2.67, -1.82], ["Al", -1.29, 2.03, 2.3]], "+4": [["O", 1.2, 0.24, 1.33], ["O", 1.25, 1.75, -0.88], ["Al", 0.95, -1.66, 1.93], ["O", 1.6, -2.19, 0.39], ["O", -0.77, -1.5, 2.2], ["Al", -1.26, -0.96, -2.35], ["O", 0.58, -0.53, -2.72], ["Y", -1.35, 2.44, -0.54], ["Al", 1.84, 0.6, -2.16], ["O", -1.64, 0.89, -2.28], ["Y", -2.69, -0.9, 1.01], ["O", 0.03, 2.78, 1.26], ["Al", 1.85, 2.29, 0.95], ["O", -2.37, 1.5, 1.31], ["O", -0.6, -2.59, -1.7], ["O", 3.04, -0.51, -1.5]], "+2": [["Al", 0.96, -1.54, 1.69], ["Al", -0.91, -0.74, -2.24], ["O", 1.64, 2.02, -0.82], ["Y", -2.42, -0.73, 1.07], ["Y", -0.97, 2.53, -0.54], ["O", 1.89, -0.05, 2.04], ["O", 1.89, -2.05, 0.29], ["O", -0.64, -1.5, 2.32], ["O", 0.92, -0.33, -2.72], ["O", -1.43, 1.1, -2.38], ["O", -0.28, -2.46, -1.71], ["O", -2.1, 1.72, 1.33], ["Al", 2.12, 0.81, -2.05], ["O", -2.62, -1.04, -1.46], ["O", 0.37, 2.91, 1.31], ["Al", -0.85, 2.28, 2.45]], "+1": [["Al", 1.12, -1.06, 1.73], ["Al", -0.74, -0.76, -2.12], ["Y", -2.25, -0.72, 1.26], ["Y", -0.8, 2.54, -0.37], ["O", 1.82, 1.95, -0.66], ["O", -1.27, 1.1, -2.26], ["O", 1.12, -0.33, -2.59], ["O", 2.07, 0.42, 1.93], ["O", -0.38, -1.41, 2.48], ["O", 2.06, -1.98, 0.59], ["O", -0.08, -2.47, -1.56], ["O", -2.44, -1.05, -1.33], ["O", -1.92, 1.7, 1.52], ["Al", 2.33, 0.8, -1.9], ["O", 0.53, 2.89, 1.48], ["Al", 2.33, 2.3, 1.14]], "0, not settled": [["Al", 1.17, -1.02, 1.69], ["Al", -0.73, -0.75, -2.15], ["Y", -0.74, 2.56, -0.39], ["Y", -2.21, -0.79, 1.33], ["O", 1.83, 1.96, -0.68], ["O", -1.23, 1.11, -2.28], ["O", 1.13, -0.33, -2.59], ["O", 2.11, 0.45, 1.89], ["O", -0.29, -1.37, 2.5], ["O", 2.09, -1.95, 0.56], ["O", -0.05, -2.46, -1.58], ["O", -2.41, -1.04, -1.39], ["O", -1.88, 1.75, 1.52], ["Al", 2.34, 0.8, -1.91], ["O", 0.57, 2.91, 1.47], ["Al", 2.37, 2.34, 1.11]]}}}, "notes": {"on all the methods": ["Charges from +5 to −1 were calculated, in a supercell of 80 atoms whose images lie 10.4 Å apart. There, at one mean-value k-point, away from Γ, VASP relaxed 124 defect structures with PBEsol, and then, with r²SCAN, the best at each charge that the defect held. A relaxation stops, often at its first step in the second functional, once it is predicted to gain under 4 meV more in the first or 8 meV in the second (16 after its first step), and that gain is counted. One that runs out of steps may have up to 50 meV left. The size correction (after Kumagai and Oba) uses a static permittivity of 11.2. Of the structures in PBEsol, 64 began from random distortions, at charges of +5, +4, +3, +2, +1 and −1, and eleven of these came to no usable end. Where PBEsol left other forms near the best there, the lowest few were relaxed in r²SCAN too. Last, five in PBEsol began from the best structure of a nearby charge. That stage, with its finds carried to nearby charges, lowered the first supercell's own state by 0.38 eV at +2. Since the first supercell's size can decide between close structures, two more of them, at a charge of +4, were relaxed in r²SCAN in a larger one too. No clearly lower state came of that.", "No charge more positive than +5 was calculated, though it may reach one, so a level may be missing, and the formation energy too high.", "Only the nearest neighbours are listed, so longer bonds may be left out.", "Every value leaves out spin–orbit coupling, which in r²SCAN hardly changes the host's gap.", "The host was relaxed with its symmetry kept. On a coarser k-mesh that both codes took, VASP's gap with the supercell's PAW files differs from our DFT code's in HSE06 by +0.012 eV (+0.2%).", "DD-RSH-CAM's share of exact exchange comes from the electronic permittivity in r²SCAN, and wasn't made self-consistent. Fitted to the screening in the random-phase approximation on r²SCAN's bands, its inverse range is 1.45 Å⁻¹.", "The search can still miss a lower structure. In 91 settled defects of a random sample, twelve further random starting structures at each charge that they held lowered the least energy at some Fermi level by over 0.1 eV in 11, in r²SCAN's first supercell. The median of those falls was 0.4 eV (17% of the gap), and the largest 1.9 eV. Counting unstable charges too, 27 of 424 states fell by over 0.1 eV. This record's values include no such further random structures.", "At a charge of +2, the stage with random starts replaced the search's earlier state, for a gain of under 0.5 eV. That earlier state didn't go on to any larger supercell or hybrid, where it could be the lower. ", "To scale any error here, 0.1 eV is 1.6% of this crystal's gap in HSE06. The tests and other runs of ours that the methods' notes cite mostly used earlier builds of the programs."], "on r²SCAN": ["Aligned by the mean electrostatic potential, HSE06's valence-band top lies 0.83 eV below r²SCAN's, and its conduction-band bottom 0.31 eV above r²SCAN's, whose gap is 5.12 eV with the supercell's settings. Unless it is said below, a deep level stays put while those edges move, so its depth changes by that edge's shift.", "With r²SCAN, VASP also relaxed the states that are stable or nearly so in a larger supercell, of 160 atoms whose images lie 12.0 Å apart, and corrected them likewise. That changed their energies by −0.09 eV at +5, −0.17 eV at +4, −0.10 eV at +3, −0.06 eV at +2, −0.07 eV at +1, −0.08 eV at 0 with the electron trapped and +0.07 eV at −1. The results include those changes, while the structures and the relaxation that follows a capture are the first cell's. Any other charge takes the change of the nearest one that was repeated without a trapped carrier. Counting from the valence-band top, the first cell alone gave (+5/+4) at 0.16 eV; (+4/+2) at 0.40 eV; (+2/+1) at 1.12 eV; (+1/0) at 5.52 eV. Not all of that is settled.", "The level (+4/+2) takes more than one electron at once, but there the charge +3 lies 0.07 eV higher, so near that a negative U isn't shown. It isn't known whether the defect can turn negative.", "At a charge of 0 the defect has the localised electron. It is shared by two Y, which close from 3.57 to 3.39 Å and hold 33% and 24% of its orbital.", "At a charge of +2 the defect can capture an electron from the conduction-band bottom, which frees 5.15 eV. The atoms then move, by 5.1 amu^½ Å in mass-weighted distance, and give 1.17 eV to phonons, so the emission peaks at 3.98 eV. Of that relaxation, 0.26 eV is the correction for the cell's size, mostly for the ions' polarisation beyond it. The motion and its forces are only those within the cell. By the forces that set off that motion, the phonons' mean energy is 60 meV. That makes the band 0.62 eV wide at half its height in the cold, and 0.69 eV at 300 K. The two states' parabolas cross 3.4 eV up, which is the classical barrier to capture without light. Any error in HSE06's gap passes into these energies. Stiff modes rule the phonons' mean energy, and far softer ones the atoms' motion, so that Huang–Rhys factor can't be trusted. The electron is taken from its band's edge, though by this method it first traps itself in this crystal, by perhaps 0.25 eV, which would lower the zero-phonon line by as much. In our tests of an earlier version of this method in GaN, emission peaks were 0.15 to 0.9 eV too low, or 4 to 26% of its gap.", "That near the valence-band top, and at so high a charge, (+5/+4) may not lie in the gap at all, given the error of the correction for the cell's size. At a charge of +5 the correction for the cell's size is 4.8 eV. It takes the charge as a point, and hasn't been tested here at so high a charge, so what rests on that state is less sure than usual. At a charge of −1 the extra electrons spread widely from each of the search's usual starting structures that settled in PBEsol, whose conduction band lies too low. So four distorted starting structures were relaxed again at a k-point where that band lies 0.50 eV higher. The lowest structure that kept those electrons localised was relaxed in r²SCAN at the usual k-point, and kept them there too.", "At a charge of 0 the electron is loosely trapped. In our tests such ones came out up to 1.1 eV deeper than in HSE06, so that charge's energy and levels aren't settled.", "These numbers aren't settled, and are only for information. With the Fermi level at the valence-band top, the formation energy came out at 5.14 eV at a charge of 0. A localised carrier's energy is from an orbital of the distorted cell without it, and moves with its band edge from r²SCAN to HSE06. Counted from the valence-band top, the runs put the level (+1/0) at 5.51 eV.", "Br₂ and O₂ are taken as no richer than at 1000 K and 1 bar, and all else is at 0 K. With the Fermi level less than 0.74 eV above the valence-band top its energy is below zero, so it would form until it had pushed the Fermi level back.", "The size correction reaches 4.8 eV in the first supercell, so the energy at a charge of +5, +4 and +3 is less sure. The level (+5/+4) lies inside r²SCAN's own valence band, and would leave the gap if it moved with that edge to HSE06's. The level (+4/+2) lies inside r²SCAN's own valence band, and would leave the gap if it moved with that edge to HSE06's. By this method, the last hole at a charge of +5 and +4 is bound hardly more deeply, if at all, than one that traps itself in the perfect crystal, which gains 0.66 eV with its self-interaction avoided. So it may belong or pass to the host, and those charges may not be stable. HSE06 often makes so wide a gap too narrow, by a few tenths of an eV or, in the widest, by over 2 eV, so levels may lie further from one edge or both than is given, and one just inside the true gap may be missed. The edges' error also passes into the formation energies of charged states, and of those with a shallow or localised carrier.", "The chemical potentials rest on energies at 0 K in r²SCAN, by our DFT code, of the elements, the host and any competing phases, each relaxed within its symmetry and searched for lower magnetic states in small cells. Those phases were picked from lists of known and predicted crystals by earlier calculations and learned potentials' estimates, so one may have been missed. Unmeasured cells that seem to be only the host with a little of the guest weren't counted.", "The potentials depend on a compound of which our lists have no measured structure. If it isn't really so stable, the defect would usually cost less.", "Between the charges +2 and +1 this Br's Bader charge changes by only 0.08 e, so the carriers that make that difference probably lie mostly on the host's atoms."], "on HSE06": ["Our DFT code then relaxed the perfect cell and eight of the defect's structures in HSE06, on the same lattice. The perfect cell's atoms moved by up to 0.01 Å, which gained 0.02 eV, and the defect's structures were given the same moves beforehand. The valence-band top and the gap of 6.28 eV are HSE06's by our DFT code for the crystal's own cell, whose atoms were relaxed likewise, but on a k-mesh and with its symmetry kept. That widened the gap by 0.03 eV.", "At each structure's end our DFT code searched for a lower electronic state, with the net spin free. The atoms were held in that search, so it can miss a state that is lower only once they have moved. For the states that count it found none more than 0.03 eV lower.", "With r²SCAN, VASP also relaxed the states that are stable or nearly so in a larger supercell, of 160 atoms whose images lie 12.0 Å apart, and corrected them likewise. That changed their energies by −0.09 eV at +5, −0.17 eV at +4, −0.10 eV at +3, −0.06 eV at +2, −0.07 eV at +1, −0.08 eV at 0 and +0.07 eV at −1. HSE06 wasn't run in that cell, and its energies at those charges are given the same changes. Any other charge takes the change of the nearest one that was repeated without a trapped carrier. Where its own electron is spread and not trapped, that state takes the change of the one without it.", "As the Fermi level rises through the gap, the defect's charge goes from +5 to +3, then +2, then +1, then 0, then −1. (+5/+3) lies 0.36 eV above the valence-band top and 5.93 eV below the conduction-band bottom. It takes more than one electron at once, but there the charge +4 lies 0.01 eV higher, so near that a negative U isn't shown. (+3/+2) lies 0.52 eV above the valence-band top and 5.76 eV below the conduction-band bottom. (+2/+1) lies 1.03 eV above the valence-band top and 5.26 eV below the conduction-band bottom. (+1/0) lies 5.92 eV above the valence-band top and 0.37 eV below the conduction-band bottom. (0/−1) lies 5.96 eV above the valence-band top and 0.33 eV below the conduction-band bottom.", "Counting from the valence-band top, the study from r²SCAN's energies, in HSE06's gap of 6.25 eV on r²SCAN's structure, has (+5/+4) at 0.08 eV; (+4/+2) at 0.45 eV; (+2/+1) at 1.11 eV; (+1/0) at 5.51 eV. That study's energy at a charge of 0 isn't plain r²SCAN's, whose self-interaction tends to spread a carrier. The trapped electron's energy is taken from its orbital, as calculated in the same structure without that carrier. Not all of that study's levels are settled.", "The defect's own relaxation in HSE06 gained 0.07 eV at +5, 0.09 eV at +4, 0.04 eV at +3, 0.03 eV at +2, 0.02 eV at +1, 0.01 eV at 0 and 0.02 eV at −1. With self-interaction taken out, the study in r²SCAN traps an electron 0.74 eV from the conduction-band bottom, at a charge of 0. Methods can differ by half an eV or more on such a carrier, even on one structure.", "At a charge of +2 the defect can capture an electron from the conduction-band bottom, which frees 5.26 eV. The atoms then move, by 5.3 amu^½ Å in mass-weighted distance, and give 1.43 eV to phonons, so the emission peaks at 3.82 eV. Of that relaxation, 0.25 eV is the correction for the cell's size, mostly for the ions' polarisation beyond it. The motion and its forces are only those within the cell. By the forces that set off that motion, the phonons' mean energy is 64 meV. That makes the band 0.72 eV wide at half its height in the cold, and 0.78 eV at 300 K. The two states' parabolas cross 2.5 eV up, which is the classical barrier to capture without light. Any error in HSE06's gap passes into these energies. Stiff modes rule the phonons' mean energy, and far softer ones the atoms' motion, so that Huang–Rhys factor can't be trusted. This hybrid's light, as it's calculated here, wasn't checked against measurement.", "At a charge of +5 the correction for the cell's size is 3.7 eV. It takes the charge as a point, and hasn't been tested here at so high a charge, so what rests on that state is less sure than usual. At a charge of −1 the extra electrons spread widely from each of the search's usual starting structures that settled in PBEsol, whose conduction band lies too low. So four distorted starting structures were relaxed again at a k-point where that band lies 0.50 eV higher. The lowest structure that kept those electrons localised was relaxed in r²SCAN at the usual k-point, and kept them there too.", "No starting structure put a second electron into the first one's distortion, so a state with two may lie lower than any here, which would deepen its level or add one.", "The charge 0 is stable by only 0.02 eV, which is within this method's error, so it may not be stable at all. In the study in r²SCAN, the last hole at a charge of +5 and +3 is bound hardly more deeply, if at all, than one that traps itself in the perfect crystal, which gains 0.66 eV with its self-interaction avoided. So it may belong or pass to the host, and those charges may not be stable. In the study in r²SCAN, the last electron at a charge of −1 is bound hardly more deeply, if at all, than one that traps itself in the perfect crystal, which gains perhaps 0.25 eV with its self-interaction avoided. So it may belong or pass to the host, and that charge may not be stable. HSE06 often makes so wide a gap too narrow, by a few tenths of an eV or, in the widest, by over 2 eV, so levels may lie further from one edge or both than is given, and one just inside the true gap may be missed.", "The search can miss holes that are trapped on separate anions, and the hybrid was given a further start for them only where its notes say so, on one choice of atoms. So a state with several holes may lie lower than any here, by some tenths of an eV or more, which would move or add levels on the valence band's side."], "on DD-RSH-CAM": ["Our DFT code then relaxed the perfect cell and eight of the defect's structures in DD-RSH-CAM, on the same lattice. The perfect cell's atoms moved by up to 0.02 Å, which gained 0.08 eV, and the defect's structures were given the same moves beforehand. The valence-band top and the gap of 8.08 eV are DD-RSH-CAM's by our DFT code for the crystal's own cell, whose atoms were relaxed likewise, but on a k-mesh and with its symmetry kept. That widened the gap by 0.01 eV. DD-RSH-CAM's share of exact exchange falls from 100% at short range to 29% at long range, which is the inverse of the crystal's electronic permittivity, and is half way between at 0.3 Å.", "At each structure's end our DFT code searched for a lower electronic state, with the net spin free. The atoms were held in that search, so it can miss a state that is lower only once they have moved. For the states that count it found none more than 0.03 eV lower.", "With r²SCAN, VASP also relaxed the states that are stable or nearly so in a larger supercell, of 160 atoms whose images lie 12.0 Å apart, and corrected them likewise. That changed their energies by −0.09 eV at +5, −0.17 eV at +4, −0.10 eV at +3, −0.06 eV at +2, −0.07 eV at +1, −0.08 eV at 0 and +0.07 eV at −1. DD-RSH-CAM wasn't run in that cell, and its energies at those charges are given the same changes. Any other charge takes the change of the nearest one that was repeated without a trapped carrier. Where its own electron is spread and not trapped, that state takes the change of the one without it.", "As the Fermi level rises through the gap, the defect's charge goes from +5 to +2, then +1, then 0, then −1. (+5/+2) lies 1.55 eV above the valence-band top and 6.53 eV below the conduction-band bottom. It takes more than one electron at once (negative U), and there the charge +4 lies 0.10 eV higher and +3 lies 0.10 eV higher. (+2/+1) lies 2.35 eV above the valence-band top and 5.73 eV below the conduction-band bottom. (+1/0) lies 7.18 eV above the valence-band top and 0.90 eV below the conduction-band bottom. (0/−1) lies 7.32 eV above the valence-band top and 0.76 eV below the conduction-band bottom.", "Counting from the valence-band top, the study from r²SCAN's energies, in HSE06's gap of 6.3 eV, has (+5/+4) at 0.08 eV; (+4/+2) at 0.45 eV; (+2/+1) at 1.11 eV; (+1/0) at 5.51 eV. That puts (+5/+4) 6.17 eV, (+4/+2) 5.80 eV, (+2/+1) 5.15 eV and (+1/0) 0.74 eV below HSE06's conduction-band bottom. That study's energy at a charge of 0 isn't plain r²SCAN's, whose self-interaction tends to spread a carrier. The trapped electron's energy is taken from its orbital, as calculated in the same structure without that carrier. Not all of that study's levels are settled.", "At a charge of +1, it has 2 Al at 2.31 to 2.39 Å, 2 Y at 2.71 Å and 2 O at 2.76 to 2.80 Å, where O had 2 Al at 1.76 to 1.92 Å, 2 Y at 2.30 to 2.46 Å and 2 O at 2.65 to 2.96 Å, and lies 0.3 Å off the site, and one Al atom has moved 0.7 Å away from the defect's site. At a charge of 0, with one unpaired electron and 67% of the atoms' spin on three Y, it has 2 Al at 2.29 to 2.39 Å and 2 Y at 2.71 Å, where O had 2 Al at 1.76 to 1.92 Å and 2 Y at 2.30 to 2.46 Å, and lies 0.3 Å off the site, and one Al atom has moved 0.7 Å away from the defect's site.", "The defect's own relaxation in DD-RSH-CAM gained 0.25 eV at +5, 0.26 eV at +4, 0.14 eV at +3, 0.10 eV at +2, 0.05 eV at +1, 0.06 eV at 0 and 0.04 eV at −1. With self-interaction taken out, the study in r²SCAN traps an electron 0.74 eV from the conduction-band bottom, at a charge of 0. Methods can differ by half an eV or more on such a carrier, even on one structure.", "At a charge of +2 the defect can capture an electron from the conduction-band bottom, which frees 5.73 eV. The atoms then move, by 5.7 amu^½ Å in mass-weighted distance, and give 1.47 eV to phonons, so the emission peaks at 4.26 eV. Of that relaxation, 0.29 eV is the correction for the cell's size, mostly for the ions' polarisation beyond it. The motion and its forces are only those within the cell. By the forces that set off that motion, the phonons' mean energy is 67 meV. That makes the band 0.74 eV wide at half its height in the cold, and 0.80 eV at 300 K. The two states' parabolas cross 3.1 eV up, which is the classical barrier to capture without light. Any error in DD-RSH-CAM's gap passes into these energies. Stiff modes rule the phonons' mean energy, and far softer ones the atoms' motion, so that Huang–Rhys factor can't be trusted. This hybrid's light, as it's calculated here, wasn't checked against measurement.", "At a charge of +5 the correction for the cell's size is 3.6 eV. It takes the charge as a point, and hasn't been tested here at so high a charge, so what rests on that state is less sure than usual. At a charge of −1 the extra electrons spread widely from each of the search's usual starting structures that settled in PBEsol, whose conduction band lies too low. So four distorted starting structures were relaxed again at a k-point where that band lies 0.50 eV higher. The lowest structure that kept those electrons localised was relaxed in r²SCAN at the usual k-point, and kept them there too.", "No starting structure put a second electron into the first one's distortion, so a state with two may lie lower than any here, which would deepen its level or add one.", "The charge 0 is stable by only 0.07 eV, which is within this method's error, so it may not be stable at all. In the study in r²SCAN, the last hole at a charge of +5 is bound hardly more deeply, if at all, than one that traps itself in the perfect crystal, which gains 0.66 eV with its self-interaction avoided. So it may belong or pass to the host, and that charge may not be stable. In the study in r²SCAN, the last electron at a charge of −1 is bound hardly more deeply, if at all, than one that traps itself in the perfect crystal, which gains perhaps 0.25 eV with its self-interaction avoided. So it may belong or pass to the host, and that charge may not be stable. In our tests on oxides of Zn, Cd or main-group metals, DD-RSH-CAM's gap was usually wider than the measured one, in nine of them by 0.7 eV on average. So this gap may be too wide, and levels may lie nearer one edge or both than is given.", "The search can miss holes that are trapped on separate anions, and the hybrid was given a further start for them only where its notes say so, on one choice of atoms. So a state with several holes may lie lower than any here, by some tenths of an eV or more, which would move or add levels on the valence band's side."]}, "run_times": ["HSE06 single point, with a search for lower states, in our DFT code, 2 runs (80 atoms): 205 to 276 s each on 8 vCPUs (AMD EPYC, Intel Xeon).", "HSE06 relaxation, with a search for lower states, in our DFT code, 9 runs (80 atoms): 130 to 2,156 s each on 8 vCPUs (AMD EPYC, Intel Xeon).", "HSE06 band edges of the host in our DFT code (80 atoms): 66 s on 16 vCPUs (AMD EPYC).", "HSE06 relaxation of the host's own cell in our DFT code (80 atoms): 94 s on 8 vCPUs (AMD EPYC).", "HSE06 band edges of the host in our DFT code (80 atoms): 434 s on 8 vCPUs (Intel Xeon).", "DD-RSH-CAM single point, with a search for lower states, in our DFT code, 2 runs (80 atoms): 325 to 508 s each on 8 vCPUs (AMD EPYC, Intel Xeon).", "DD-RSH-CAM relaxation, with a search for lower states, in our DFT code, 9 runs (80 atoms): 237 to 2,566 s each on 8 vCPUs (AMD EPYC, Intel Xeon).", "DD-RSH-CAM band edges of the host in our DFT code (80 atoms): 80 s on 16 vCPUs (AMD EPYC).", "DD-RSH-CAM relaxation of the host's own cell in our DFT code (80 atoms): 570 s on 8 vCPUs (Intel Xeon).", "DD-RSH-CAM band edges of the host in our DFT code (80 atoms): 540 s on 8 vCPUs (Intel Xeon).", "HSE06 single point of a reference in our DFT code, 2 runs (2 to 4 atoms): 10 to 15 s each on 8 vCPUs (AMD EPYC).", "r²SCAN single point, with a search for lower states, in our DFT code, 6 runs (80 atoms): 35 to 155 s each on 8 vCPUs (AMD EPYC, Intel Xeon).", "r²SCAN single point of a reference in our DFT code, 2 runs (2 to 4 atoms): 4 to 9 s each on 8 vCPUs (AMD EPYC, Intel Xeon).", "G₀W₀ of the host in our DFT code (80 atoms): 156 s on 16 vCPUs (Intel Xeon).", "G₀W₀ of a doped supercell in our DFT code, 3 runs (80 atoms): 65 to 101 s each on 16 vCPUs (AMD EPYC, Intel Xeon)."]}